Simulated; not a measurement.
{"formula": "CsInCl3", "space_group": "I4/m", "property": "relaxed structure and ground state", "method": {"name": "optB88-vdW", "program": "VASP 6.6.1", "in_general": "The crystal is relaxed with density functional theory in VASP, a plane-wave PAW code, using optB88-vdW, a nonlocal van der Waals functional, with spin. DFT starts from a learned potential's guess (PET-MAD or PET-OMat) where that lies near the starting structure, and from the starting structure too where the guess goes far. A few collinear magnetic orders are tried wherever a moment survives, and the relaxation keeps the starting symmetry unless such an order lowers it. All this is at 0 K, for perfectly ordered crystals, without zero-point energy, spin–orbit coupling or a Hubbard U. VASP gives the energies, forces and stresses, and our own optimiser moves the atoms and the cell, with the stress corrected for the finite cutoff."}, "values": {"volume_Å3_per_atom": 31.85, "density_g_per_cm3": 3.69, "formation_energy_eV_per_atom": -1.719, "band_gap_eV": 1.79, "least_direct_gap_eV": 1.9, "magnetic_order": "none"}, "structure": {"cell": {"a": 16.971, "c": 11.058}, "sites": [["Cs", "4d", 0, 0.5, 0.25], ["Cs", "16i", 0.109, 0.212, 0.2199], ["In", "2a", 0, 0, 0], ["In", "2b", 0, 0, 0.5], ["In", "8h", 0.0918, 0.6929, 0], ["In", "8h", 0.247, 0.4162, 0], ["Cl", "4e", 0, 0, 0.2699], ["Cl", "8h", 0.0483, 0.8367, 0], ["Cl", "8h", 0.0516, 0.3519, 0], ["Cl", "8h", 0.1361, 0.552, 0], ["Cl", "8h", 0.2359, 0.7405, 0], ["Cl", "8h", 0.3632, 0.5641, 0], ["Cl", "16i", 0.0936, 0.699, 0.2339]], "relaxed_in": "optB88-vdW", "starting_structure": "a calculated one from the Open Quantum Materials Database", "before_relaxation": {"space_group": "I4/m", "cell": {"a": 17.144, "c": 11.125}, "sites": [["Cs", "4d", 0, 0.5, 0.25], ["Cs", "16i", 0.1081, 0.2121, 0.2206], ["In", "2a", 0, 0, 0], ["In", "2b", 0, 0, 0.5], ["In", "8h", 0.0928, 0.6943, 0], ["In", "8h", 0.244, 0.4163, 0], ["Cl", "4e", 0, 0, 0.2711], ["Cl", "8h", 0.0482, 0.8363, 0], ["Cl", "8h", 0.0486, 0.351, 0], ["Cl", "8h", 0.1374, 0.5544, 0], ["Cl", "8h", 0.2351, 0.7421, 0], ["Cl", "8h", 0.3642, 0.5626, 0], ["Cl", "16i", 0.0942, 0.6995, 0.2325]]}}, "notes_on_the_results": {"notes": ["Relaxed CsInCl₃: space group I4/m, 50 atoms in the primitive cell, 31.85 Å³ per atom, 3.69 g/cm³", "Neighbours: Cs1 has 12 Cl (4 at 3.71, 4 at 3.74 and 4 at 3.84 Å) [CsCl₁₂ cuboctahedron]. Cs2 has 11 Cl at 3.44 to 4.14 Å. In1 has 6 Cl (4 at 2.89 and 2 at 2.99 Å) [InCl₆ octahedron]. In2 and In3 have 6 Cl at 2.51 to 2.59 Å [InCl₆ octahedron]. In4 has 7 Cl at 2.97 to 3.49 Å [distorted InCl₇ pentagonal bipyramid]. Cl1, Cl2, Cl4 and Cl7 have 2 In (1 at 2.51 to 2.59 and 1 at 2.89 to 3.06 Å) (158 to 180° apart) and 4 Cs at 3.67 to 4.14 Å. Cl3 has 2 In at 2.55 and 3.49 Å and 4 Cs (2 at 3.54 and 2 at 3.84 Å). Cl5 has 2 In at 2.57 and 3.07 Å (166° apart) and 4 Cs (2 at 3.55 and 2 at 3.92 Å). Cl6 has 3 In (1 at 2.56, 1 at 3.19 and 1 at 3.33 Å) and 2 Cs at 3.44 Å.", "Formation energy: −1.719 eV per atom, from bcc Cs (space group Im-3m), tetragonal In (space group I4/mmm) and Cl₂ molecules.", "Magnetism: no moments survive from a start with parallel spins.", "Band gap (optB88-vdW): 1.79 eV, indirect, from the zone-boundary point k = (0.5, 0.5, 0) to the zone-boundary point k = (0.5, 0, 0.5). The least direct gap is 1.90 eV, at the zone-boundary point k = (0.5, 0, 0.5). Here k is in the reciprocal axes of the conventional cell."]}, "run_times": {"this_calculation": ["The learned potential PET-MAD, first guess at the structure, which DFT may not use (50 atoms): 18 s on 4 vCPUs (AMD EPYC).", "VASP, optB88-vdW single point (50 atoms, 4 k-points, spin-polarised, light settings): 8.4 min on 32 vCPUs (AMD EPYC).", "The learned potential PET-OMat, finite-difference Hessian to precondition DFT's relaxation, 2 runs (50 atoms): 12 to 17 s each on 4 vCPUs (Intel Xeon).", "VASP, optB88-vdW relaxation, 2 runs (50 atoms): 38 min (4 k-points, 6 steps) and 42 min (3×3×3 k-mesh, 3 steps) on 32 vCPUs (AMD EPYC).", "VASP, optB88-vdW single point with band energies (50 atoms, 2×2×2 k-mesh, bands at 73 k-points): 2.1 h on 32 vCPUs (Intel Xeon).", "Together these used 113 vCPU-hours."]}}